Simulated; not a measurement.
{"formula": "Cs2KNp2S7", "space_group": "I4/mmm", "property": "orbital make-up of the electronic states", "method": {"name": "r²SCAN+rVV10, with Löwdin's projections of the states", "program": "our DFT code", "known_error": "In our tests on 61 crystals, our DFT code and VASP agreed within 0.05 eV on a centre and 1 point on a share nine times in ten, but another choice of orbitals often changes a share by 10 to 60% of itself, and typically moves a centre by 0.1 eV, or by 0.3 for an early metal's d and 0.7 for a metal's p."}, "notes": ["Our DFT code projects the states on free atoms' orbitals, made orthogonal by Löwdin's method, and our own script averages over energy, so counts and shares are approximate.", "A shell's centre is the mean energy of the middle 80% of its filled states, over all its element's atoms, and its marks are the means around their 10% and 90% points. Its count includes its share of the bonds, so a formally empty shell has one too.", "In reality the 5f states of Np are much changed by spin–orbit coupling and by correlation, which are left out, so their figures are only a rough guide.", "Densities of states are of both spins, and are converged to about 5%, except beside narrow peaks and in dips. Those at the Fermi level are averaged over about 0.1 eV, so beside a steep edge they take in its tail.", "The empty d shells of Cs and K aren't projected on, though those of Ca, Sr and Ba are. So the other atoms' figures take in part of that weight, and can read up to about a fifth higher than they would beside one of those three.", "The rest of the states lies in shells that aren't named, such as most elements' outer s, or in no orbital, as between the atoms. Most metals' empty p shells aren't projected on, so their neighbours' counts and shares take in part of that weight.", "The d shell of Np is wide enough to take in part of the neighbours' states, so its weight in the filled states and at the Fermi level can be too high.", "These states are calculated without spin–orbit coupling, which would split Cs 5p.", "The remaining notes are on the crystal's structure and ground state.", "A partly filled 5f shell has several states in r²SCAN, and a calculation can end in one that is up to 0.1 eV per atom above the lowest, with another gap and another ranking of the magnetic orders.", "The ground state's moments on neptunium are the spins alone, without the orbital moments that spin–orbit coupling brings. The real moments on neptunium, and their order, may be quite different, or they may vanish.", "r²SCAN puts the filled 5f levels of neptunium too high and the empty ones too low, which can close a gap.", "r²SCAN+rVV10 can give a metal moments that are too large, or that the real one lacks, and can choose the wrong order."], "structure": {"cell": {"a": 5.173, "c": 27.264}, "sites": [["Cs", "4e", 0, 0, 0.1855], ["K", "2a", 0, 0, 0], ["Np", "4e", 0, 0, 0.4061], ["S", "2b", 0, 0, 0.5], ["S", "4e", 0, 0, 0.3163], ["S", "8g", 0, 0.5, 0.0911]], "relaxed_in": "r²SCAN+rVV10", "starting_structure": "a calculated one from the Alexandria database"}, "values": {"filled_shells": {"Cs 5p": {"electrons_per_atom": 6.0, "centre_eV": -7.79, "lower_mark_eV": -7.9, "upper_mark_eV": -7.6}, "K 3p": {"electrons_per_atom": 6.0, "centre_eV": -13.42, "lower_mark_eV": -13.5, "upper_mark_eV": -13.3}, "Np 6d": {"electrons_per_atom": 2.8, "centre_eV": null, "lower_mark_eV": null, "upper_mark_eV": -2.1}, "Np 5f": {"electrons_per_atom": 3.9, "centre_eV": -1.58, "lower_mark_eV": -2.6, "upper_mark_eV": -0.7}, "S 3p": {"electrons_per_atom": 4.5, "centre_eV": -2.14, "lower_mark_eV": -3.6, "upper_mark_eV": -0.9}}, "states_at_the_fermi_level_per_eV_per_atom": 0.18, "mean_states_per_eV_per_atom_in_ranges_from_the_fermi_level": {"−1.5 to 0 eV": 0.68, "−0.3 to 0 eV": 0.24, "0 to 0.3 eV": 0.24, "0 to 1.5 eV": 0.88}, "shares_at_the_fermi_level_percent": {"Np 5f": 60, "S 3p": 32, "Np 6d": 2, "the rest": 5}, "states_at_the_fermi_level_per_eV_per_atom_of_its_element": {"Np 6d": 0.025, "Np 5f": 0.65, "S 3p": 0.1}}, "ground_state": {"method": "r²SCAN+rVV10", "program": "our DFT code", "energy_above_hull_meV_per_atom": 118, "magnetic_order": "antiferromagnetic"}, "notes_on_the_results": {"notes": ["Part of Np 6d lies far down, among the s bands, which pull its lower mark down to −12.2 eV, and can pull its centre too, which comes out at −4.78 eV, so neither is given as a value.", "Energies are from the Fermi level, and states are counted down to −12 eV, or −17 for Cs 5p, K 3p, Np 6d and S 3p. A shell may have gaps between its marks, so its centre is a mean and needn't be a level. Weight in a distant band can pull a mark far out, and the centre too.", "Within 1.5 eV of the Fermi level the density of states, per eV and atom and averaged over about 0.1 eV, is highest (1.85) at −1.20 eV. It stays above half of that from −2.23 to −1.07 eV, which reaches beyond those 1.5 eV. Within 1.5 eV of the Fermi level it is lowest (0.16) at +0.10 eV.", "The remaining notes are on the crystal's structure and ground state.", "Spin–orbit coupling takes the ground state's density of states at the Fermi level from 0.18 to 0.25 per eV per atom."]}, "run_times": {"this_property": ["Our DFT code, r²SCAN+rVV10 single point with density of states (12 atoms, 7×7×7 k-mesh, 13×13×13 k-mesh for the density of states, spin-polarised): 8.5 min on 16 vCPUs (Intel Xeon)."]}}